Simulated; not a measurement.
{"formula": "NbZnAl2", "space_group": "P4/mmm", "property": "electric field gradients and quadrupole couplings", "method": {"name": "r²SCAN", "program": "dft", "known_error": "In our tests on 74 crystals, 83 quadrupole couplings of various elements lay typically 10% from the measured ones, and within 25% four times in five, though small ones can be far off."}, "notes": ["The gradients are for atoms at rest. Vzz is the tensor's principal value of largest size. A coupling is the size of eQVzz/h, for the isotope's tabulated quadrupole moment Q (Stone, IAEA, INDC(NDS)-0833, 2021)."], "caution": "Some of these results are doubtful; see the notes after them.", "values": {"sites": {"Nb": {"Vzz_1e21_V_per_m2": -0.89, "asymmetry": 0.0, "isotope": "93Nb", "quadrupole_coupling_size_MHz": 6.85, "highest_NQR_line_MHz": 1.14}, "Zn": {"Vzz_1e21_V_per_m2": 3.93, "asymmetry": 0.0, "isotope": "67Zn", "quadrupole_coupling_size_MHz": 11.6, "highest_NQR_line_MHz": 3.48}, "Al": {"Vzz_1e21_V_per_m2": 2.3, "asymmetry": 0.02, "Vzz_axis": "at right angles to c", "isotope": "27Al", "quadrupole_coupling_size_MHz": 8.15, "highest_NQR_line_MHz": 2.45}}}, "structure": {"cell": {"a": 3.981, "c": 3.863}, "sites": [["Nb", "1a", 0, 0, 0], ["Zn", "1c", 0.5, 0.5, 0], ["Al", "2e", 0, 0.5, 0.5]], "relaxed_in": "r²SCAN", "starting_structure": "a calculated one, made by putting other elements into a structure from the Materials Project or the Crystallography Open Database and relaxing it with the learned potential PET-OMat"}, "ground_state": {"method": "r²SCAN", "program": "dft", "energy_above_hull_meV_per_atom": 69, "magnetic_order": "none"}, "notes_on_the_results": {"notes": ["Among the atoms of Al, Vzz lies along 2 different directions.", "By Löwdin's projections, Al's p orbital along the axis of Vzz holds 0.77 electrons, and the two across it 0.84 each on average. These counts move charge from anions to cations, so they compare only between sites with like neighbours, and to about 0.03 electron. In our tests an imbalance of under 0.2 electron followed the gradient poorly.", "At Nb and Zn, a coarser mesh of k-points may change the gradient by up to a quarter, or by 0.04 × 10²¹ V/m² where it is small."]}, "run_times": {"this_property": ["r²SCAN single point with electric field gradients (4 atoms, 15,680 k-points): 6 s on 16 vCPUs (AMD EPYC).", "r²SCAN single point with electric field gradients (4 atoms, 6,300 k-points): 14 s on 4 vCPUs (AMD EPYC).", "r²SCAN single point (4 atoms, 3,528 k-points): 14 s on 4 vCPUs (AMD EPYC).", "Together these used 3.5 vCPU-minutes."]}}